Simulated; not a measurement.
{"formula": "Ba2BiCoO6", "space_group": "I4/mmm", "property": "surface energy and work function", "of": {"face": "(1 1 0)", "terminations": ["Ba2O2, with BiCoO4 at 2.09 Å beneath it as cut", "BiCoO4, with Ba2O2 at 2.09 Å beneath it as cut"]}, "method": {"name": "r²SCAN on a slab", "program": "dft", "known_error": "In our r²SCAN tests on four faces of Fe and Ni, work functions were 0.25 to 1.0 eV too low, and Fe's mean surface energy matched measurement; other magnets' are untested."}, "notes": ["The slab was started in the crystal's magnetic order, and no other was tried at the face.", "The surface stress is rough: in our test on one face of a metal, it went from 0.8 to 1.9 N/m with the mesh and the thickness.", "The moments are sizes, for each element's outermost atoms, however deep those lie. Each is within a sphere whose radius is about 0.4 of its atom's shortest bond, so a change in that bond at the face changes the value by that alone.", "The cut breaks 23.6 Ba–O (2.90 to 2.97 Å), 3.0 Bi–O (2.09 Å) and 3.0 Co–O (2.09 Å) bonds per nm², for the two new faces together.", "The slab's two sides differ, so its energy and stress are their means, and any pair of numbers is in the order of the terminations.", "The slab's atoms weren't shaken in DFT, so any distortion that orders the orbitals at the face may have been missed. In our tests with a U on six faces whose ions have a choice of orbitals, shaking lowered two surface energies, by 12 and 23%.", "The slab is bare and stoichiometric. A learned potential (PET-OMat) chose its cut and starting positions, from which r²SCAN relaxed it, with its middle held. A reconstruction may have been missed, and no other thickness was tried.", "The values leave out spin–orbit coupling.", "The remaining notes are on the crystal's structure and ground state.", "The ground state's two gaps alone don't show whether spin–orbit coupling has inverted the bands.", "Without a U, r²SCAN can turn an insulating oxide or halide with moments into a metal.", "r²SCAN can give a metal moments that are too large, or that the real one lacks, and can choose the wrong order."], "caution": "Some of these results are doubtful; see the notes after them.", "structure": {"cell": {"a": 5.927, "c": 8.054}, "sites": [["Ba", "4d", 0, 0.5, 0.25], ["Bi", "2a", 0, 0, 0], ["Co", "2b", 0, 0, 0.5], ["O", "4e", 0, 0, 0.2712], ["O", "8h", 0.2495, 0.2495, 0]], "relaxed_in": "r²SCAN", "starting_structure": "a calculated one from the Alexandria database", "slab": {"atoms": 40, "thickness_A": 16.7, "surface_cell": {"a": 5.82, "b": 5.82, "gamma": 87.5}}}, "values": {"mean_surface_energy_J_per_m2": 0.77, "work_function_eV": null, "mean_tensile_surface_stress_averaged_over_directions_N_per_m": 0.4, "outer_atoms_move_out_from_slab_middle_A": [{"O": {"least": -0.11, "greatest": 0.01}, "Ba": -0.23}, {"O": -0.07, "Bi": 0.24, "Co": -0.16}], "moment_within_spheres_of_topmost_atoms_μB": [{"Co": 2.71}, {"Co": 2.19}], "their_moment_within_spheres_in_the_crystal_μB": [{"Co": 2.7}, {"Co": 2.7}]}, "ground_state": {"method": "r²SCAN", "program": "dft", "energy_above_hull_meV_per_atom": 70, "magnetic_order": "antiferromagnetic"}, "notes_on_the_results": {"notes": ["The crystal has next to no gap, but the slab has one of 0.40 eV, and its Fermi level is taken at the middle of that. So its levels are unreliable, and aren't given as values.", "In r²SCAN+U (U = 2.3 eV on Co) the crystal has a gap of 0.49 eV. Here it's relaxed and cut without the U, which our slabs keep only for closed shells, or for magnets with a clear gap. The slab's d or f electrons may still have settled in other orbitals than the crystal's, which isn't checked directly.", "The remaining notes are on the crystal's structure and ground state.", "The crystal's relaxation began in space group I4/m with 10 atoms in the primitive cell, and ended within 0.03 Å of the higher symmetry of space group I4/mmm.", "In its magnetic order, a distortion strains the crystal by up to 0.3%, which is averaged out in the structure that is given."]}, "run_times": {"this_property": ["The learned potential PET-OMat, first guess at the structure, which DFT may not use (20 atoms): 10 s on 4 vCPUs (Intel Xeon).", "The learned potential PET-OMat, screening and relaxations of candidate slabs, 5 runs: from 42 s (at most 96 atoms, 1 face) to 5.0 min (at most 200 atoms, 5 faces) on 16 vCPUs, summing to 11 min.", "r²SCAN relaxation in a fixed cell, 4 runs (spin-polarised, cell with vacuum): from 2.0 min (40 atoms, 49 k-points, 8 steps) to 7.6 min (60 atoms, 28 k-points, 9 steps) on 16 vCPUs (AMD EPYC), summing to 19 min.", "r²SCAN single point, 7 runs (spin-polarised): from 94 s (20 atoms, 833 k-points) to 6.1 min (60 atoms, 60 k-points, cell with vacuum) on 16 vCPUs, summing to 24 min.", "r²SCAN single point with band energies, 4 runs (spin-polarised, cell with vacuum): from 2.5 min (40 atoms, 100 k-points, bands at 24 k-points) to 5.8 min (60 atoms, 60 k-points, bands at 22 k-points) on 16 vCPUs (AMD EPYC), summing to 18 min.", "Together these used 19 vCPU-hours.", "These runs were for 4 cuts of its faces together."]}}